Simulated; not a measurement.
{"formula": "In5Sn4Bi", "space_group": "P4/mmm", "property": "orbital make-up of the electronic states", "method": {"name": "r²SCAN, with Löwdin's projections of the states", "program": "our DFT code", "known_error": "In our tests on 61 crystals, our DFT code and VASP agreed within 0.05 eV on a centre and 1 point on a share nine times in ten, but another choice of orbitals often changes a share by 10 to 60% of itself, and typically moves a centre by 0.1 eV, or by 0.3 for an early metal's d and 0.7 for a metal's p."}, "notes": ["Our DFT code projects the states on free atoms' orbitals, made orthogonal by Löwdin's method, and our own script averages over energy, so counts and shares are approximate.", "A shell's centre is the mean energy of the middle 80% of its filled states, over all its element's atoms, and its marks are the means around their 10% and 90% points. Its count includes its share of the bonds, so a formally empty shell has one too.", "Energies are from the Fermi level, and states are counted down to −17 eV. A shell may have gaps between its marks, so its centre is a mean and needn't be a level. Weight in a distant band can pull a mark far out, and the centre too.", "Densities of states are of both spins, and are converged to about 5%, except beside narrow peaks and in dips. Those at the Fermi level are averaged over about 0.1 eV, so beside a steep edge they take in its tail.", "The rest of the states lies in shells that aren't named, such as most elements' outer s, or in no orbital, as between the atoms.", "These states are calculated without spin–orbit coupling, which would split Bi 6p, In 5p and Sn 5p.", "The remaining notes are on the crystal's structure and ground state.", "r²SCAN puts grey tin, the reference for Sn, about 0.1 eV per atom too far below white tin, the metal (against the real difference in Mehl et al., arXiv:2010.07168). So a metal's formation energy can be about 0.1 eV too high for each Sn atom, as our fit to measured intermetallics also finds, with a wide scatter. That changes its energy above the hull only where elemental Sn is a competing phase."], "values": {"filled_shells": {"In 5s": {"electrons_per_atom": 1.4, "centre_eV": -4.39, "lower_mark_eV": -8.3, "upper_mark_eV": -0.9}, "In 5p": {"electrons_per_atom": 1.6, "centre_eV": -4.07, "lower_mark_eV": null, "upper_mark_eV": -0.7}, "Sn 5s": {"electrons_per_atom": 1.6, "centre_eV": -6.48, "lower_mark_eV": -9.5, "upper_mark_eV": -2.0}, "Sn 5p": {"electrons_per_atom": 2.3, "centre_eV": -3.05, "lower_mark_eV": -7.4, "upper_mark_eV": -0.5}, "Bi 6s": {"electrons_per_atom": 1.8, "centre_eV": -10.76, "lower_mark_eV": -12.4, "upper_mark_eV": -4.9}, "Bi 6p": {"electrons_per_atom": 3.0, "centre_eV": -2.81, "lower_mark_eV": -6.4, "upper_mark_eV": -0.5}}, "states_at_the_fermi_level_per_eV_per_atom": 0.49, "mean_states_per_eV_per_atom_in_ranges_from_the_fermi_level": {"−1.5 to 0 eV": 0.48, "−0.3 to 0 eV": 0.51, "0 to 0.3 eV": 0.47, "0 to 1.5 eV": 0.52}, "shares_at_the_fermi_level_percent": {"Sn 5p": 37, "In 5p": 26, "In 5s": 15, "Bi 6p": 12, "Sn 5s": 6, "Bi 6s": 1, "the rest": 3}, "states_at_the_fermi_level_per_eV_per_atom_of_its_element": {"In 5s": 0.14, "In 5p": 0.26, "Sn 5s": 0.079, "Sn 5p": 0.45, "Bi 6s": 0.033, "Bi 6p": 0.58}}, "structure": {"cell": {"a": 3.554, "c": 21.617}, "sites": [["In", "1a", 0, 0, 0], ["In", "2g", 0, 0, 0.1969], ["In", "2g", 0, 0, 0.393], ["Sn", "2h", 0.5, 0.5, 0.0989], ["Sn", "2h", 0.5, 0.5, 0.2941], ["Bi", "1d", 0.5, 0.5, 0.5]], "relaxed_in": "r²SCAN", "starting_structure": "a calculated one from the Alexandria database"}, "ground_state": {"method": "r²SCAN", "program": "our DFT code", "energy_above_hull_meV_per_atom": 130, "magnetic_order": "none"}, "notes_on_the_results": {"notes": ["Part of In 5p lies far down, among the s bands, which pull its lower mark down to −9.4 eV, so that isn't given as a value.", "Within 1.5 eV of the Fermi level the density of states, per eV and atom and averaged over about 0.1 eV, is highest (0.58) at +1.45 eV. Within 1.5 eV of the Fermi level it is lowest (0.43) at −0.55 eV."]}, "run_times": {"this_property": ["Our DFT code, r²SCAN single point with density of states (10 atoms, 300 k-points, 1,083-point k-mesh for the density of states): 18 s on 16 vCPUs (AMD EPYC)."]}}